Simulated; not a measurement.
{"formula": "Y3Co2B2N3", "space_group": "I4/mmm", "property": "magnetic ground state among collinear orders", "method": {"name": "r²SCAN", "program": "dft", "known_error": "On metals of V to Ni other than oxides and halides in our tests, it told rightly whether a magnet has a net moment or is an antiferromagnet in 82 of 96, made strong magnets' net moments 14% too large on average, and gave moments to 13 of 22 that have no magnetic order. Its competing phases and elements may have used one too. Put on one zero, their energies agreed within 0.13 meV per atom in nine of ten, but about one magnetic run in fifty ended in another state."}, "notes": ["The moments are spins alone, and a site's is that within a sphere whose radius is about 0.4 of its atom's shortest bond.", "Moments that are too large can reverse the polarisation's sign, as they do in iron.", "In our tests r²SCAN made most magnetic metals' net moments too large, a few by over half. A weak moment can be several times too large, and even a large one may not be real."], "caution": "Some of these results are doubtful; see the notes after them.", "values": {"magnetic_order": "ferromagnetic", "kind_of_order_is_decided_in_this_method": false, "net_moment_μB_per_formula_unit": 0.17, "magnetisation_T": 0.017, "site_moments_μB": {"Co": 0.12}, "spin_polarisation_at_fermi_level_percent": -26, "list_of_orders": [{"order": "parallel spins", "energy_meV_per_magnetic_atom": 0}, {"order": "no moments", "energy_meV_per_magnetic_atom": 0.1}]}, "structure": {"cell": {"a": 3.458, "c": 19.902}, "sites": [["Y", "2a", 0, 0, 0], ["Y", "4e", 0, 0, 0.3758], ["Co", "4d", 0, 0.5, 0.25], ["B", "4e", 0, 0, 0.1939], ["N", "2b", 0, 0, 0.5], ["N", "4e", 0, 0, 0.118]], "relaxed_in": "r²SCAN", "starting_structure": "a calculated one from the Alexandria database"}, "ground_state": {"method": "r²SCAN", "program": "dft", "energy_above_hull_meV_per_atom": 0}, "notes_on_the_results": {"notes": ["By their coarse meshes of k-points, the list's energies can be several meV off.", "The polarisation is averaged over about 0.1 eV, and is negative since it favours the minority spin.", "The magnetic order is undecided, since the lowest states are too close to rank with confidence. The values are for one of them. DFT often gives a metal weak moments that the real one lacks, so this one's may not be real.", "No state is clearly lower than this one, of those found from 13 collinear starts. The list's distances and energies, per Co, are from rougher runs with fewer k-points, on the structure relaxed from parallel spins. With the full k-points, and relaxed only where that promised a gain, the best other state lies 0.5 meV per Co higher. One rougher run, whose opposed spins are slight within the atomic spheres, ended 0.1 meV per Co below parallel spins, and isn't counted among the other states."]}}